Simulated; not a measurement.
{"formula": "Gd(OH)2Br", "space_group": "P2_1/m", "property": "Mössbauer parameters", "of": {"nucleus": "155Gd"}, "method": {"name": "r²SCAN+rVV10", "program": "dft", "known_error": "In our tests its isomer shifts missed 17 measured ones by 0.02 mm/s on average, of a range of 0.7."}, "notes": ["The parameters are for atoms at rest. Velocities are for the γ ray of 86.5 keV. The coupling is eQVzz, for the ground level's tabulated quadrupole moment Q of +1270 mb (Stone, IAEA, INDC(NDS)-0833, 2021).", "The isomer shift is against a source in SmPd₃, from the density at the nucleus by a straight line that is fitted to the measured shifts of 17 sites. Thirteen of those sites are in closely related silicides, and none is in an oxide. In our tests on three metals, Vzz was 0.4 to 1.6 times the measured one.", "Spin–orbit coupling is left out, which can move the gradients at and beside Gd. In our tests it moved some heavy elements' by next to nothing, and Bi's in Bi₂Se₃ by over half.", "The gradients are those of the magnetic state, whose order, uneven filling of the orbitals or slight distortion can give a site a gradient or an asymmetry that the structure's symmetry forbids.", "The remaining notes are on the crystal's structure and ground state.", "The gap in r²SCAN+rVV10 is typically 20 to 30% too narrow, by our tests.", "r²SCAN+rVV10 can choose the wrong magnetic order, or give one to a crystal that really has none."], "caution": "The crystal's structure or ground state is in some doubt; see the notes after the results.", "structure": {"cell": {"a": 6.173, "b": 3.788, "c": 6.941, "beta": 110.57}, "sites": [["Gd", "2e", 0.2001, 0.25, 0.3816], ["O", "2e", 0.0627, 0.25, 0.6576], ["O", "2e", 0.6039, 0.25, 0.4218], ["H", "2e", 0.1776, 0.25, 0.7951], ["H", "2e", 0.6162, 0.25, 0.2866], ["Br", "2e", 0.7314, 0.25, 0.9375]], "relaxed_in": "r²SCAN+rVV10", "starting_structure": "a calculated one, made by putting other elements into a structure from the Materials Project or the Crystallography Open Database and relaxing it with the learned potential PET-OMat"}, "values": {"sites": {"Gd": {"isomer_shift_mm_per_s": 0.57, "quadrupole_coupling_mm_per_s": 6.97, "Vzz_1e21_V_per_m2": 15.8, "asymmetry": 0.11, "Vzz_axis": "at 51° to its shortest bond (to O)"}}}, "ground_state": {"method": "r²SCAN+rVV10", "program": "dft", "energy_above_hull_meV_per_atom": 0, "magnetic_order": "antiferromagnetic"}, "notes_on_the_results": {"notes": ["No hyperfine field is given, since in our tests at Eu and Gd its contact part was 3 to 8 times the whole measured field.", "The remaining notes are on the crystal's structure and ground state.", "The crystal's strongest bonds, judged by their lengths, formed layers before its relaxation, and now form a three-dimensional network."]}, "run_times": {"this_property": ["r²SCAN+rVV10 single point with electric field gradients (24 atoms, 135 k-points, spin-polarised): 77 s on 16 vCPUs (AMD EPYC)."]}}